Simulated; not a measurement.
{"formula": "Bi2Fe2.5Al1.5O9", "space_group": "Pbam", "property": "random alloy", "of": {"alloy": "Bi2(Fe1-xAlx)4O9", "x": 0.375}, "method": {"name": "r²SCAN+U (U = 2.5 eV on Fe) on a special quasirandom cell of 60 atoms, at 0 K and without the entropy of mixing; the gap is HSE06's without spin–orbit coupling, from that cell's highest filled level to its lowest empty one", "program": "The DFT code, and icet 4.0 for the arrangement", "known_error": "In our tests on 44 magnetic insulators of 3d metals, HSE06 missed the measured gap, mostly an edge of absorption, by 0.7 eV on average, and was usually too wide."}, "notes": ["The gap is that of one small arrangement, whose outermost levels may lie on a few atoms, so it can differ in a larger cell.", "r²SCAN+U can choose the wrong magnetic order for an end member, or give one to a crystal that really has none.", "Spin–orbit coupling is left out, which may narrow the gap.", "In so small a cell the nearest of the shared sites are filled in an ordered way, and not at random.", "The distances are means over each shared site's 4 or 6 nearest atoms.", "Al is spread evenly over 2 kinds of site, though real atoms may prefer one.", "The formation energy is relative to rhombohedral Bi, fcc Al, Fe's fitted energy and O₂'s fitted energy."], "structure": {"cell": {"a": 7.919, "b": 8.329, "c": 5.907}, "sites": [["Bi", "4g", 0.1751, 0.3292, 0], [{"Fe": 0.625, "Al": 0.375}, "4e", 0, 0, 0.2587], [{"Fe": 0.625, "Al": 0.375}, "4h", 0.1488, 0.6638, 0.5], ["O", "2d", 0, 0.5, 0.5], ["O", "4g", 0.1455, 0.0703, 0], ["O", "4h", 0.1326, 0.0902, 0.5], ["O", "8i", 0.1295, 0.7959, 0.2437]], "relaxed_in": "r²SCAN+U", "starting_structure": "one between the relaxed Bi2Fe4O9 and Bi2Al4O9, both begun in the structure of Bi2Fe4O9, which is a measured one from the Crystallography Open Database"}, "values": {"band_gap_eV": 3.78, "mixing_energy_meV_per_atom": 11.5, "interaction_parameter_eV_per_shared_site": 0.184, "formation_energy_eV_per_atom": -2.015, "net_spin_moment_μB_per_atom": 0.0, "mean_sizes_of_spin_moments_in_atomic_spheres_μB": {"Fe": 3.8, "O": 0.06}, "density_g_per_cm3": 6.33, "volume_Å3_per_atom": 12.99, "volume_above_vegards_law_percent": -0.2, "mean_nearest_neighbour_distances_Å": {"Fe–O": 1.95, "Al–O": 1.89}}, "ground_state": {"method": "r²SCAN+U", "program": "dft", "energy_above_hull_meV_per_atom": 11}, "notes_on_the_results": {"notes": ["The cell's spins were started in the antiferromagnetic order that was found for Bi2Fe4O9. No other start was tried, so a lower state may exist, and a real alloy's spins may be disordered. The mixing energy is taken from each end member's own lowest state, which for Bi2Al4O9 has no moments.", "The structure is the supercell's average, in Bi2Fe4O9's symmetry, and the atoms lie up to 0.15 Å from its sites. A learned potential took the relaxation's first steps, and DFT finished it."]}, "run_times": {"this_property": ["The learned potential PET-OMat, first guess at the structure, which DFT may not use (30 atoms): 10 s on 4 vCPUs (AMD EPYC).", "r²SCAN+U single point, 11 runs (30 atoms): from 11 s (24 k-points, light settings) to 37 s (24 k-points, spin-polarised) on 4 vCPUs (AMD EPYC), summing to 4.1 min.", "r²SCAN+U single point, 43 runs (spin-polarised): from 5 s (30 atoms, 36 k-points, light settings) to 72 s (60 atoms, 54 k-points) on 16 vCPUs, summing to 9.6 min.", "r²SCAN+U relaxation, 5 runs (spin-polarised): from 14 s (30 atoms, 16 k-points, 6 steps) to 1.8 min (60 atoms, 16 k-points, 7 steps) on 16 vCPUs, summing to 4.0 min.", "r²SCAN+U single point with band energies, 2 runs (60 atoms, 54 k-points, spin-polarised): 1.7 min (bands at 26 k-points) and 5.0 min (bands at 40 k-points) on 16 vCPUs.", "r²SCAN+U single point with band energies (60 atoms, 8 k-points, bands at 10 k-points, spin-polarised): 4 s on one H100 GPU.", "r²SCAN+U+SOC single point with band energies (60 atoms, 8 k-points, bands at 10 k-points): 12 min on 32 vCPUs (AMD EPYC).", "The learned potential PET-MAD, first guess at the structure, which DFT may not use (30 atoms): 8 s on 4 vCPUs (AMD EPYC).", "r²SCAN single point (30 atoms, 24 k-points, spin-polarised): 23 s on 4 vCPUs (AMD EPYC).", "r²SCAN single point (30 atoms, 120 k-points): 10 s on 16 vCPUs (AMD EPYC).", "r²SCAN relaxation (30 atoms, 24 k-points, 5 steps): 11 s on 16 vCPUs (AMD EPYC).", "r²SCAN single point with band energies, 3 runs (30 atoms, 120 k-points): from 12 s (bands at 13 k-points) to 17 s (bands at 55 k-points) on 16 vCPUs (AMD EPYC), summing to 42 s.", "The learned potential PET-OMat, relaxations of the shaken end members, with the choice of their supercell (60 atoms): 77 s on 4 vCPUs (AMD EPYC).", "icet and the learned potential PET-OMat, search for a special quasirandom structure, and its relaxation to start DFT from (60 atoms): 82 s on 4 vCPUs (AMD EPYC).", "r²SCAN+U relaxation (60 atoms, 18 k-points, spin-polarised, 6 steps): 2.0 min on 16 vCPUs (AMD EPYC).", "r²SCAN+U single point (60 atoms, 60 k-points, spin-polarised): 2.2 min on 16 vCPUs (AMD EPYC).", "r²SCAN+U single point with band energies, 2 runs (60 atoms, 60 k-points, spin-polarised): 3.7 min (bands at 39 k-points) and 5.0 min (bands at 70 k-points) on 16 vCPUs (AMD EPYC).", "HSE06 single point with band energies (60 atoms, 8 k-points, bands at 1 k-point, spin-polarised): 2.1 min on 32 vCPUs (AMD EPYC).", "Together these used 17 vCPU-hours and 4 s of an H100.", "Of these, the runs added for a random alloy's supercell (methods run: a learned potential, r²SCAN+U, r²SCAN, HSE06) used 11 vCPU-hours.", "A calculation may also rest on runs that weren't added for it.", "Its runs, timed or not, include those on its pure end members."]}}